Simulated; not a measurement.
{"formula": "UTi2O6", "space_group": "C2/m", "property": "magnetic ordering temperature, exchange couplings and magnons", "method": {"name": "r²SCAN+U (U = 1 eV on uranium and 1.4 eV on Ti) fit to collinear orders' energies, with a classical Monte Carlo", "program": "The DFT code and UppASD 6.0.2", "known_error": "Our tests had too few crystals with such spins to give its error."}, "notes": ["These values belong to the calculated collinear order, which may well not be the real one, and another order would have others.", "The couplings are from the energies of collinear orders, with the relaxed crystal held. 18 runs were made, in cells of up to 36 atoms. The k-meshes have 24 to 48 points.", "The Curie–Weiss temperature is much rougher than an ordering temperature, and can have the wrong sign where couplings compete.", "With the same couplings, quantum spins S would have mean-field and Curie–Weiss temperatures (S + 1)/S times as large as these classical ones.", "With a U the couplings and magnons may still be too strong. Classical spins order too low, which can hide that in the temperature.", "The remaining notes are on the crystal's structure and ground state.", "The ground state's moments on uranium are the spins alone, without the orbital moments that spin–orbit coupling brings. The real moments on uranium, and their order, may be quite different, or they may vanish.", "In our tests on UO₂, CeO₂ and CeF₃, the gap in r²SCAN+U was about 1 to 3 eV too narrow (against the measured gaps in Chen and Kaltsoyannis, J. Phys. Chem. C 126, 11426, 2022; Lukens et al., Chemical Science, 2023; and Itoh et al., Journal of Luminescence, 2009).", "With spin–orbit coupling a gap in r²SCAN+U is usually too narrow, so it needn't be nearer the real one than the gap without.", "r²SCAN+U can choose the wrong magnetic order, or give one to a crystal that really has none."], "caution": "Some of these results are doubtful; see the notes after them.", "structure": {"cell": {"a": 9.867, "b": 3.792, "c": 6.914, "beta": 118.93}, "sites": [["U", "2a", 0, 0, 0], ["Ti", "4i", 0.1778, 0, 0.6102], ["O", "4i", 0.0235, 0, 0.6929], ["O", "4i", 0.2796, 0, 0.4052], ["O", "4i", 0.348, 0, 0.8947]], "relaxed_in": "r²SCAN+U (U = 1 eV on uranium and 1.4 eV on Ti)", "starting_structure": "a measured one from the Crystallography Open Database"}, "values": {"curie_temperature_K": null}, "ground_state": {"method": "r²SCAN+U", "program": "dft", "energy_above_hull_meV_per_atom": 0, "magnetic_order": "ferromagnetic", "kind_of_order_is_decided_in_this_method": false}, "notes_on_the_results": {"notes": ["Because of the f moments of U, none of the figures below is given as a value.", "They are fitted to E = −Σ J e·e over pairs of unit vectors, so a positive J favours parallel spins. There are 6 couplings, out to 7.6 Å, which take in those of longer bonds. Of the couplings, 1 is too small to tell from none, and taken as none. The fit misses the energies by 0.01 meV per spin, where those energies span 2.5 meV per spin. The spins are U 2.0 μB, by the orders' net moments. Spin–orbit coupling is left out, and the functional describes the f moments of U badly, so what follows may be far from the truth. One of the orders lies 0.07 meV per spin below the calculated order.", "The chief couplings in meV, each with the first atom's number of such neighbours: U–U +1.14 (2 at 3.79 Å), +0.03 (4 at 5.29 Å), +0.02 (4 at 6.54 Å), −0.08 (2 at 6.91 Å), +0.02 (2 at 7.58 Å).", "All of one atom's couplings add up to: U +2.35 meV.", "Cooled in UppASD, the model ends in a spiral with a period of about 16 Å, 0.08 meV per spin below this order. That gain is 6.2% of the cooled state's energy. In that state the U–U pairs at 6.54 Å that are parallel in this order have a mean cosine of −0.38, and the U–U pairs at 6.91 Å that are parallel in this order have a mean cosine of −0.89.", "In a classical Monte Carlo (UppASD) the cooled state orders at 3.0 K, against 9.7 K in mean field. That state isn't the collinear order that was calculated. The Curie–Weiss temperature is +9.1 K.", "The remaining notes are on the crystal's structure and ground state.", "The magnetic order is undecided, since the lowest states are too close to rank with confidence.", "The gap depends on the order: in r²SCAN+U and on the same k-points, another state, with opposed spins and no net moment, has a gap that is 0.06 eV wider."]}, "run_times": {"this_property": ["r²SCAN+U single point, 6 runs (18 atoms, 48 k-points, spin-polarised): 48 to 62 s each on 4 vCPUs (AMD EPYC), summing to 5.4 min.", "r²SCAN+U single point, 12 runs (spin-polarised): from 19 s (18 atoms, 45 k-points) to 93 s (36 atoms, 24 k-points) on 16 vCPUs (AMD EPYC), summing to 10 min.", "UppASD, classical Heisenberg Monte Carlo temperature scan with the model's ground state (1 spin and 7 couplings per cell, supercells of some thousands of spins): 60 s on 16 vCPUs (AMD EPYC).", "Together these used 3.3 vCPU-hours."]}}